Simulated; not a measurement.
{"series": "The residual resistivity of Al (fcc) with Nb on sites of Al", "what_changes": "their number", "about": "These values are gathered from the members' own records, and the series may have further members that aren't given here. A pair of members is compared in the methods that have both. The methods disagree on it if two put it in opposite orders, each by more than any stated margin, and it's otherwise too close to tell if one is within that margin. Signs are counted likewise. A percentage is null where the mean size is within the margin. Agreement between methods doesn't show that they're right.", "quantities": [{"quantity": "the residual resistivity, in µΩ·cm", "methods_and_checks": ["The Kubo–Greenwood formula on plane-wave DFT in VASP, with our own extrapolation from an added scattering rate η to none, in three random supercells of about 200 sites, with their atoms at rest after relaxations by a learned potential and then PBEsol. The cells' scatter leaves a value unsure by several per cent or more, in all the methods alike, so close members' order is unsure. We didn't calculate whether a crystal would hold so much disorder. We compared about 680 of our results with about 3 defects for each 100 sites, in PBEsol, with the dilute limit by another method and program, which they needn't match exactly. In hosts with ample carriers, about 530 defects with no spin gave a median of 0.99 times that limit, with four fifths between 0.78 and 1.22 times, and all between 0.3 and 2.5. Another 70 weak scatterers, whose limit is under 5 µΩ·cm, gave 0.8 to 2.3 times, and 34 that were run with spin 0.2 to 1.9. In semimetals and other hosts with few carriers, 46 gave 0.1 to 3.3 times. That leaves out the cases that we call unresolved and ten whose guests lay in another place, and no larger amount was compared. The functionals share these errors, so their spread is no bound on them. This method narrowly passed its lab check on crystals. r²SCAN (or PBEsol, for three with moments) was off by a factor of 1.32 on average, where our limit for passing is 1.35, against the measured residual resistivities of 21 crystals with 2 to 26% of vacancies or solutes. It gave 0.6 to 1.3 times the measured value, but 3.5 times for one nitride whose perfect crystal is unstable. It put in the right order all ten pairs that differ only in amount, and whose measured values differ by over 20%. None had interstitials or exchanged atoms, and none was of NiAl, TiN, Ru, Mo, Rh or Ir."], "members": [{"member": "2.9 for each 100 of all its sites", "r²SCAN": 19.1, "PBEsol": 18.6, "LDA": 18.4}, {"member": "5.8 for each 100 of all its sites", "r²SCAN": 43.3, "PBEsol": 41.8, "LDA": 41.5}, {"member": "12.0 for each 100 of all its sites", "r²SCAN": 82.3, "PBEsol": 80.1, "LDA": 79.7}], "agreement": {"margin": 2.0, "all methods": {"on_each_member's_sign": {"agree": 3, "disagree": 0}, "on_each_pair's_order": {"agree": 3, "disagree": 0}}, "PBEsol against r²SCAN": {"on_each_member's_sign": {"agree": 3, "disagree": 0}, "on_each_pair's_order": {"agree": 3, "disagree": 0}, "mean_difference": -1.4, "mean_absolute_difference_as_percent_of_the_mean_size": 2.9, "mean_absolute_difference_in_changes_between_members_as_percent_of_their_mean_size": 2.7}, "LDA against r²SCAN": {"on_each_member's_sign": {"agree": 3, "disagree": 0}, "on_each_pair's_order": {"agree": 3, "disagree": 0}, "mean_difference": -1.7, "mean_absolute_difference_as_percent_of_the_mean_size": 3.5, "mean_absolute_difference_in_changes_between_members_as_percent_of_their_mean_size": 3.0}}}]}